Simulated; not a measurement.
{"formula": "NaYb2TaO6", "space_group": "Pmn2_1", "property": "electric field gradients and quadrupole couplings", "method": {"name": "r²SCAN", "program": "dft", "known_error": "In our tests on 74 crystals, none a known magnet or with a U, 83 quadrupole couplings lay typically 10% from the measured ones, but small ones can be far off, and in four salts with nearly degenerate d orbitals Fe's Mössbauer splittings were mostly 1.6 to 3 times too large."}, "notes": ["The gradients are for atoms at rest. Vzz is the tensor's principal value of largest size. A coupling is the size of eQVzz/h, for the isotope's tabulated quadrupole moment Q (Stone, IAEA, INDC(NDS)-0833, 2021). A site's number counts its element's sites in the structure's order.", "Spin–orbit coupling is left out, which can move the gradients at and beside Yb and Ta. In our tests it moved some heavy elements' by next to nothing, and Bi's in Bi₂Se₃ by over half.", "The gradients are those of the magnetic state, whose order, uneven filling of the orbitals or slight distortion can give a site a gradient or an asymmetry that the structure's symmetry forbids. Where it makes a site's atoms differ, the largest is given. An NQR line leaves out the hyperfine field of that order, which would split it.", "The remaining notes are on the crystal's structure and ground state.", "r²SCAN binds trivalent Yb too weakly, by about 0.6 eV for each Yb atom beyond its usual error, and divalent YbCl₂ by 0.4, in our tests against measurement. It also puts Yb's filled 4f levels too high, which narrows the gap of a compound of divalent Yb or closes it.", "Beside the open 4f shell of trivalent Ce, Eu or Yb, the gap in r²SCAN usually opens at the 4f levels, and was 4 to 8 times too narrow in our tests on five oxides.", "With spin–orbit coupling a gap in r²SCAN is usually too narrow, so it needn't be nearer the real one than the gap without.", "r²SCAN can choose the wrong magnetic order, or give one to a crystal that really has none."], "caution": "The crystal's structure or ground state is in some doubt; see the notes after the results.", "structure": {"cell": {"a": 8.877, "b": 5.464, "c": 5.562}, "sites": [["Na", "2a", 0, 0.1714, 0], ["Yb", "4b", 0.2036, 0.2575, 0.4679], ["Ta", "2a", 0, 0.7537, 0.46], ["O", "2a", 0, 0.0713, 0.629], ["O", "2a", 0, 0.4437, 0.2856], ["O", "4b", 0.1576, 0.9129, 0.2469], ["O", "4b", 0.1616, 0.607, 0.6634]], "relaxed_in": "r²SCAN", "starting_structure": "a guess, made by putting other elements into another crystal's structure, and relaxing or resizing it with learned potentials"}, "values": {"sites": {"Na": {"Vzz_1e21_V_per_m2": -2.83, "asymmetry": 0.44, "Vzz_axis": "towards a neighbouring O", "isotope": "23Na", "quadrupole_coupling_size_MHz": 7.11, "highest_NQR_line_MHz": 3.67}, "Yb": {"Vzz_1e21_V_per_m2": null}, "Ta": {"Vzz_1e21_V_per_m2": -21.1, "asymmetry": 0.23, "isotope": "181Ta", "quadrupole_coupling_size_MHz": 1614, "highest_NQR_line_MHz": 344}, "O1": {"Vzz_1e21_V_per_m2": -1.03, "asymmetry": 0.37, "isotope": "17O", "quadrupole_coupling_size_MHz": 0.639, "highest_NQR_line_MHz": 0.187}, "O2": {"Vzz_1e21_V_per_m2": -1.79, "asymmetry": 0.44, "isotope": "17O", "quadrupole_coupling_size_MHz": 1.11, "highest_NQR_line_MHz": 0.321}, "O3": {"Vzz_1e21_V_per_m2": -1.15, "asymmetry": 0.42, "isotope": "17O", "quadrupole_coupling_size_MHz": 0.711, "highest_NQR_line_MHz": 0.206}, "O4": {"Vzz_1e21_V_per_m2": -0.92, "asymmetry": 0.27, "isotope": "17O", "quadrupole_coupling_size_MHz": 0.571, "highest_NQR_line_MHz": 0.169}}}, "ground_state": {"method": "r²SCAN", "program": "dft", "energy_above_hull_meV_per_atom": 38, "magnetic_order": "ferromagnetic", "kind_of_order_is_decided_in_this_method": false}, "notes_on_the_results": {"notes": ["In 10²¹ V/m², Vzz comes out as −12.9 (asymmetry 0.26) at Yb. That isn't given as a value, since the f shell may be partly filled, and this calculation can't be relied on for which of its orbitals are filled.", "The remaining notes are on the crystal's structure and ground state.", "The crystal's relaxation moved far from the starting structure.", "The crystal's relaxation began in space group P2_1/c with 20 atoms in the primitive cell, and didn't keep that symmetry.", "The magnetic order is undecided, since the lowest states are too close to rank with confidence.", "The gap depends on the order: in r²SCAN and on the same k-points, another state, with opposed spins and no net moment, has a gap that is 0.16 eV wider."]}, "run_times": {"this_property": ["r²SCAN single point with electric field gradients (20 atoms, 160 k-points, spin-polarised): 4.8 min on 16 vCPUs (AMD EPYC)."]}}